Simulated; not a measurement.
{"formula": "Ba3P6O6N8", "space_group": "P-3", "property": "point defect", "of": {"defect": "N on O's site"}, "method": {"name": "DD-RSH-CAM supercell at one k-point, with the atoms held where r²SCAN left them after a search in PBEsol, and corrected for its size", "program": "VASP 6.6.1, with our DFT code for the band gap and the permittivities, and pydefect 0.10.1 for the correction"}, "notes": ["Charges from +1 to −1 were calculated, in a supercell of 69 atoms whose images lie 9.8 Å apart. There, at one mean-value k-point, away from Γ, VASP relaxed ten defect structures with PBEsol, and then, with r²SCAN, the best at each charge that the defect held. A relaxation stops, often at its first step in the second functional, once it is predicted to gain under 4 meV more in the first or 8 meV in the second, and that gain is counted. One that runs out of steps may have up to 50 meV left. The size correction (after Kumagai and Oba) uses a static permittivity of 9.9 to 11.0 by axis.", "Each charge's spin was chosen at a k-point that splits degenerate levels, and in PBEsol unless another came close there, so a higher one may be the true one. Only the nearest neighbours are listed, so longer bonds may be left out.", "The remaining notes are on the crystal's structure and ground state.", "The gap in r²SCAN is typically 20 to 30% too narrow, by our tests."], "caution": "Some of these results are doubtful; see the notes after them.", "structure": {"cell": {"a": 7.419, "c": 6.333}, "sites": [["Ba", "1a", 0, 0, 0], ["Ba", "2d", "1/3", "2/3", 0.1146], ["P", "6g", 0.1763, 0.4002, 0.6027], ["O", "6g", 0.0772, 0.3679, 0.8211], ["N", "2d", "1/3", "2/3", 0.5724], ["N", "6g", 0.0229, 0.3283, 0.4019]], "relaxed_in": "r²SCAN", "starting_structure": "a measured one from the Crystallography Open Database"}, "values": {"host_band_gap_eV": 7.43, "stable_charges": [1, 0, -1], "transition_levels": [{"charges": "+1/0", "above_valence_band_eV": 0.89, "below_conduction_band_eV": 6.54}, {"charges": "0/-1", "above_valence_band_eV": 2.35, "below_conduction_band_eV": 5.08}]}, "ground_state": {"method": "r²SCAN", "program": "our DFT code", "energy_above_hull_meV_per_atom": 0, "magnetic_order": "none"}, "notes_on_the_results": {"notes": ["VASP then ran DD-RSH-CAM on three of the defect's structures and on the perfect cell, with the atoms held. Those are the states that were stable in r²SCAN or might become so, and the hybrid hasn't tested any other charge. The valence-band top is the perfect cell's highest level, moved by r²SCAN's step from its k-point to the true top, and the gap of 7.4 eV is DD-RSH-CAM's by our DFT code. DD-RSH-CAM's share of exact exchange falls from 100% at short range to 28% at long range, which is the inverse of the crystal's electronic permittivity, and is half way between at 0.3 Å.", "As the Fermi level rises through the gap, the defect's charge goes from +1 to 0, then −1. (+1/0) lies 0.89 eV above the valence-band top and 6.54 eV below the conduction-band bottom. (0/−1) lies 2.35 eV above the valence-band top and 5.08 eV below the conduction-band bottom.", "Counting from the valence-band top, the study from r²SCAN's energies, in HSE06's gap of 6.0 eV, has (+1/0) at 0.33 eV; (0/−1) at 1.41 eV. That puts (+1/0) 5.69 eV and (0/−1) 4.61 eV below HSE06's conduction-band bottom.", "At a charge of −1, it has 1 P at 1.54 Å, where O had 1 P at 1.53 Å. At a charge of 0, with one unpaired electron and 81% of the atoms' spin on one N, it has 1 P at 1.61 Å, where O had 1 P at 1.53 Å. At a charge of +1, with two unpaired electrons and 73% of the atoms' spin on one N, it has 1 P at 1.64 Å, where O had 1 P at 1.53 Å.", "At a charge of +1, DD-RSH-CAM leaves a force of 3.8 eV/Å, net of any in the perfect cell, on an atom, so that state might gain up to some tenths of an eV by relaxing.", "In the study in r²SCAN, the last hole at a charge of +1 is bound hardly more deeply, if at all, than one that traps itself in the perfect crystal, which gains 0.23 eV with its self-interaction avoided. So it may belong or pass to the host, and that charge may not be stable. In our tests on nine oxides of Zn, Cd or main-group metals, DD-RSH-CAM's gap was always wider than the measured one, by 0.7 eV on average. So this gap may be too wide, and levels may lie nearer one edge or both than is given."], "on_the_method": {"known_error": "This sort of defect wasn't checked systematically, but donors' levels deeper than 0.1 eV were 0.4 eV from measured ones on average, and anion vacancies' 0.2 eV."}}, "run_times": {"this_property": ["Our DFT code, r²SCAN DFPT permittivity and Born charges with their ground state (23 atoms, 36 k-points, further k-points of its own for the field's response): 14 s on 16 vCPUs (AMD EPYC).", "Our DFT code, RPA@r²SCAN dielectric matrix at one q-point with its ground state (23 atoms, 3 k-points, 1,259 empty bands, 150 eV screening cutoff): 34 s on 16 vCPUs (AMD EPYC).", "Our DFT code, DD-RSH-CAM single point (23 atoms, 18 k-points): 44 s on 16 vCPUs (AMD EPYC).", "Our DFT code, DD-RSH-CAM's screened stand-in single point with band energies (23 atoms, 18 k-points, bands at 2 k-points): 79 s on 16 vCPUs (AMD EPYC).", "Our DFT code, r²SCAN single point (23 atoms, 36 k-points): 11 s on 4 vCPUs (AMD EPYC).", "Our DFT code, HSE06 single point with band energies (23 atoms, 18 k-points, bands at 2 k-points): 61 s on 16 vCPUs (AMD EPYC).", "Our DFT code, r²SCAN single point with band energies (23 atoms, 80 k-points, bands at 4 k-points): 15 s on 4 vCPUs (AMD EPYC).", "Our DFT code, r²SCAN DFPT Γ-point phonons, permittivity and Born charges with their ground state (23 atoms, 36 k-points, further k-points of its own for the field's response): 33 s on 16 vCPUs (AMD EPYC).", "pydefect, finite-size charge corrections, 11 runs: 2 to 3 s each on 4 vCPUs (AMD EPYC), summing to 31 s.", "Its runs, timed or not, include those on the perfect crystal, and the semilocal search for the defect's structures."]}}